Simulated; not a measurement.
{"series": "Core levels of the products of the adsorption of SiCl4 on the bare (110) faces of zinc-blende semiconductors", "what_changes": "the compound", "about": "These values are gathered from the members' own records, and the series may have further members that aren't given here. A pair of members is compared in the methods that have both. The methods disagree on it if two put it in opposite orders, each by more than any stated margin, and it's otherwise too close to tell if one is within that margin. Signs are counted likewise. A percentage is null where the mean size is within the margin. Agreement between methods doesn't show that they're right.", "quantities": [{"quantity": "Si 2p3/2 binding energy from the clean face's vacuum level, in eV", "methods_and_checks": ["Plane-wave PAW DFT in VASP 6.6.1, as the difference of total energies with and without a core hole, corrected on a surface for the hole's periodic images. Each functional takes the same structure, which r²SCAN+rVV10 in our DFT code relaxed, mostly from a learned potential's proposal. Each element's binding energies are tied to one measured line, so the functionals' agreement on their size shows little, and it's their changes between members that test them. The runs have a frozen core, and on our test molecules r²SCAN's 2p shifts of Al, Si, P and S were on average 6 to 7% larger than all-electron PySCF's, by up to 0.6 eV, and some metals' were off by as large a share or more. A small shift whose initial- and final-state parts nearly cancel can be off by a larger one. A member with unlike atoms of an element gives the sort that its note names. Unless the quantity names an element, that atom can be of another element from one member to the next, as the one that binds comes first. Outside metals each face has its own zero, its vacuum level, so a change of binding energy between faces includes that of their potentials, and spectra wouldn't show it as it stands. Members can differ in their site and coverage, and their own records have the known errors."], "members": [{"member": "bare GaAs(110)", "note": "2p3/2 of Si in Cl3Si, bonded to 3 Cl, and to As of the surface; its sort is unchecked against measurements", "r²SCAN": 107.82, "HSE06": 107.9, "PBEsol": 107.57}, {"member": "bare InP(110)", "note": "2p3/2 of Si in Cl3Si, bonded to 3 Cl, and to P of the surface; its sort is unchecked against measurements", "r²SCAN": 107.91, "HSE06": 107.99, "PBEsol": 107.66}, {"member": "bare In₀.₅Ga₀.₅As(110)", "note": "2p3/2 of Si in Cl3Si, bonded to 3 Cl, and to As of the surface; its sort is unchecked against measurements", "r²SCAN": 107.68, "HSE06": 107.76, "PBEsol": 107.43}, {"member": "bare zinc-blende ZnS(110)", "note": "2p3/2 of Si in Cl3Si, bonded to 3 Cl, and to S of the surface; its sort is unchecked against measurements", "r²SCAN": 108.07, "HSE06": 108.16, "PBEsol": 107.87}], "agreement": {"margin": 0.1, "all methods": {"on_each_member's_sign": {"agree": 4, "disagree": 0}, "on_each_pair's_order": {"agree": 5, "disagree": 0, "too_close_to_tell": 1}}, "HSE06 against r²SCAN": {"on_each_member's_sign": {"agree": 4, "disagree": 0}, "on_each_pair's_order": {"agree": 5, "disagree": 0, "too_close_to_tell": 1}, "mean_difference": 0.0825, "mean_absolute_difference_as_percent_of_the_mean_size": 0.1, "mean_absolute_difference_in_changes_between_members_as_percent_of_their_mean_size": 2.4}, "PBEsol against r²SCAN": {"on_each_member's_sign": {"agree": 4, "disagree": 0}, "on_each_pair's_order": {"agree": 5, "disagree": 0, "too_close_to_tell": 1}, "mean_difference": -0.237, "mean_absolute_difference_as_percent_of_the_mean_size": 0.2, "mean_absolute_difference_in_changes_between_members_as_percent_of_their_mean_size": 11.9}}}, {"quantity": "shift from free SiCl4's Si bonded to 4 Cl, in eV", "methods_and_checks": ["Plane-wave PAW DFT in VASP 6.6.1, as the difference of total energies with and without a core hole, corrected on a surface for the hole's periodic images. Each functional takes the same structure, which r²SCAN+rVV10 in our DFT code relaxed, mostly from a learned potential's proposal. Each element's binding energies are tied to one measured line, so the functionals' agreement on their size shows little, and it's their changes between members that test them. The runs have a frozen core, and on our test molecules r²SCAN's 2p shifts of Al, Si, P and S were on average 6 to 7% larger than all-electron PySCF's, by up to 0.6 eV, and some metals' were off by as large a share or more. A small shift whose initial- and final-state parts nearly cancel can be off by a larger one. A member with unlike atoms of an element gives the sort that its note names. Unless the quantity names an element, that atom can be of another element from one member to the next, as the one that binds comes first. Outside metals each face has its own zero, its vacuum level, so a change of binding energy between faces includes that of their potentials, and spectra wouldn't show it as it stands. Members can differ in their site and coverage, and their own records have the known errors."], "members": [{"member": "bare GaAs(110)", "note": "2p3/2 of Si in Cl3Si, bonded to 3 Cl, and to As of the surface; counted from free SiCl4's Si bonded to 4 Cl; its sort is unchecked against measurements", "r²SCAN": -2.38, "HSE06": -2.38, "PBEsol": -2.41}, {"member": "bare InP(110)", "note": "2p3/2 of Si in Cl3Si, bonded to 3 Cl, and to P of the surface; counted from free SiCl4's Si bonded to 4 Cl; its sort is unchecked against measurements", "r²SCAN": -2.29, "HSE06": -2.29, "PBEsol": -2.32}, {"member": "bare In₀.₅Ga₀.₅As(110)", "note": "2p3/2 of Si in Cl3Si, bonded to 3 Cl, and to As of the surface; counted from free SiCl4's Si bonded to 4 Cl; its sort is unchecked against measurements", "r²SCAN": -2.52, "HSE06": -2.51, "PBEsol": -2.56}, {"member": "bare zinc-blende ZnS(110)", "note": "2p3/2 of Si in Cl3Si, bonded to 3 Cl, and to S of the surface; counted from free SiCl4's Si bonded to 4 Cl; its sort is unchecked against measurements", "r²SCAN": -2.13, "HSE06": -2.12, "PBEsol": -2.12}], "agreement": {"margin": 0.1, "all methods": {"on_each_member's_sign": {"agree": 4, "disagree": 0}, "on_each_pair's_order": {"agree": 5, "disagree": 0, "too_close_to_tell": 1}}, "HSE06 against r²SCAN": {"on_each_member's_sign": {"agree": 4, "disagree": 0}, "on_each_pair's_order": {"agree": 5, "disagree": 0, "too_close_to_tell": 1}, "mean_difference": 0.005, "mean_absolute_difference_as_percent_of_the_mean_size": 0.2, "mean_absolute_difference_in_changes_between_members_as_percent_of_their_mean_size": 3.2}, "PBEsol against r²SCAN": {"on_each_member's_sign": {"agree": 4, "disagree": 0}, "on_each_pair's_order": {"agree": 5, "disagree": 0, "too_close_to_tell": 1}, "mean_difference": -0.0225, "mean_absolute_difference_as_percent_of_the_mean_size": 1.2, "mean_absolute_difference_in_changes_between_members_as_percent_of_their_mean_size": 11.9}}}, {"quantity": "Cl 2p3/2 binding energy from the clean face's vacuum level, in eV", "methods_and_checks": ["Plane-wave PAW DFT in VASP 6.6.1, as the difference of total energies with and without a core hole, corrected on a surface for the hole's periodic images. Each functional takes the same structure, which r²SCAN+rVV10 in our DFT code relaxed, mostly from a learned potential's proposal. Each element's binding energies are tied to one measured line, so the functionals' agreement on their size shows little, and it's their changes between members that test them. The runs have a frozen core, and on our test molecules r²SCAN's 2p shifts of Al, Si, P and S were on average 6 to 7% larger than all-electron PySCF's, by up to 0.6 eV, and some metals' were off by as large a share or more. A small shift whose initial- and final-state parts nearly cancel can be off by a larger one. A member with unlike atoms of an element gives the sort that its note names. Unless the quantity names an element, that atom can be of another element from one member to the next, as the one that binds comes first. Outside metals each face has its own zero, its vacuum level, so a change of binding energy between faces includes that of their potentials, and spectra wouldn't show it as it stands. Members can differ in their site and coverage, and their own records have the known errors."], "members": [{"member": "bare GaAs(110)", "note": "2p3/2 of Cl, bonded to Ga of the surface; its sort is unchecked against measurements", "r²SCAN": 202.87, "HSE06": 202.82, "PBEsol": 202.9}, {"member": "bare InP(110)", "note": "2p3/2 of Cl, bonded to In of the surface; its sort is unchecked against measurements", "r²SCAN": 202.56, "HSE06": 202.5, "PBEsol": 202.59}, {"member": "bare In₀.₅Ga₀.₅As(110)", "note": "2p3/2 of Cl, bonded to Ga of the surface; its sort is unchecked against measurements", "r²SCAN": 202.77, "HSE06": 202.73, "PBEsol": 202.8}, {"member": "bare zinc-blende ZnS(110)", "note": "2p3/2 of Cl, bonded to 3 Zn of the surface; its sort is unchecked against measurements", "r²SCAN": 204.71, "HSE06": 204.69, "PBEsol": 204.65}], "agreement": {"margin": 0.1, "all methods": {"on_each_member's_sign": {"agree": 4, "disagree": 0}, "on_each_pair's_order": {"agree": 5, "disagree": 0, "too_close_to_tell": 1}}, "HSE06 against r²SCAN": {"on_each_member's_sign": {"agree": 4, "disagree": 0}, "on_each_pair's_order": {"agree": 5, "disagree": 0, "too_close_to_tell": 1}, "mean_difference": -0.0425, "mean_absolute_difference_as_percent_of_the_mean_size": 0.0, "mean_absolute_difference_in_changes_between_members_as_percent_of_their_mean_size": 2.0}, "PBEsol against r²SCAN": {"on_each_member's_sign": {"agree": 4, "disagree": 0}, "on_each_pair's_order": {"agree": 5, "disagree": 0, "too_close_to_tell": 1}, "mean_difference": 0.0075, "mean_absolute_difference_as_percent_of_the_mean_size": 0.0, "mean_absolute_difference_in_changes_between_members_as_percent_of_their_mean_size": 4.1}}}, {"quantity": "shift from free SiCl4's Cl bonded to Si, in eV", "methods_and_checks": ["Plane-wave PAW DFT in VASP 6.6.1, as the difference of total energies with and without a core hole, corrected on a surface for the hole's periodic images. Each functional takes the same structure, which r²SCAN+rVV10 in our DFT code relaxed, mostly from a learned potential's proposal. Each element's binding energies are tied to one measured line, so the functionals' agreement on their size shows little, and it's their changes between members that test them. The runs have a frozen core, and on our test molecules r²SCAN's 2p shifts of Al, Si, P and S were on average 6 to 7% larger than all-electron PySCF's, by up to 0.6 eV, and some metals' were off by as large a share or more. A small shift whose initial- and final-state parts nearly cancel can be off by a larger one. A member with unlike atoms of an element gives the sort that its note names. Unless the quantity names an element, that atom can be of another element from one member to the next, as the one that binds comes first. Outside metals each face has its own zero, its vacuum level, so a change of binding energy between faces includes that of their potentials, and spectra wouldn't show it as it stands. Members can differ in their site and coverage, and their own records have the known errors."], "members": [{"member": "bare GaAs(110)", "note": "2p3/2 of Cl, bonded to Ga of the surface; counted from free SiCl4's Cl bonded to Si; its sort is unchecked against measurements", "r²SCAN": -3.84, "HSE06": -3.9, "PBEsol": -3.8}, {"member": "bare InP(110)", "note": "2p3/2 of Cl, bonded to In of the surface; counted from free SiCl4's Cl bonded to Si; its sort is unchecked against measurements", "r²SCAN": -4.16, "HSE06": -4.22, "PBEsol": -4.1}, {"member": "bare In₀.₅Ga₀.₅As(110)", "note": "2p3/2 of Cl, bonded to Ga of the surface; counted from free SiCl4's Cl bonded to Si; its sort is unchecked against measurements", "r²SCAN": -3.94, "HSE06": -3.99, "PBEsol": -3.9}, {"member": "bare zinc-blende ZnS(110)", "note": "2p3/2 of Cl, bonded to 3 Zn of the surface; counted from free SiCl4's Cl bonded to Si; its sort is unchecked against measurements", "r²SCAN": -2.0, "HSE06": -2.03, "PBEsol": -2.05}], "agreement": {"margin": 0.1, "all methods": {"on_each_member's_sign": {"agree": 4, "disagree": 0}, "on_each_pair's_order": {"agree": 5, "disagree": 0, "too_close_to_tell": 1}}, "HSE06 against r²SCAN": {"on_each_member's_sign": {"agree": 4, "disagree": 0}, "on_each_pair's_order": {"agree": 5, "disagree": 0, "too_close_to_tell": 1}, "mean_difference": -0.05, "mean_absolute_difference_as_percent_of_the_mean_size": 1.4, "mean_absolute_difference_in_changes_between_members_as_percent_of_their_mean_size": 1.5}, "PBEsol against r²SCAN": {"on_each_member's_sign": {"agree": 4, "disagree": 0}, "on_each_pair's_order": {"agree": 5, "disagree": 0, "too_close_to_tell": 1}, "mean_difference": 0.0225, "mean_absolute_difference_as_percent_of_the_mean_size": 1.4, "mean_absolute_difference_in_changes_between_members_as_percent_of_their_mean_size": 5.0}}}, {"quantity": "shift from the substrate's own line, of a surface atom that the species has changed, in eV", "methods_and_checks": ["Plane-wave PAW DFT in VASP 6.6.1, as the difference of total energies with and without a core hole, corrected on a surface for the hole's periodic images. Each functional takes the same structure, which r²SCAN+rVV10 in our DFT code relaxed, mostly from a learned potential's proposal. Each element's binding energies are tied to one measured line, so the functionals' agreement on their size shows little, and it's their changes between members that test them. The runs have a frozen core, and on our test molecules r²SCAN's 2p shifts of Al, Si, P and S were on average 6 to 7% larger than all-electron PySCF's, by up to 0.6 eV, and some metals' were off by as large a share or more. A small shift whose initial- and final-state parts nearly cancel can be off by a larger one. A member with unlike atoms of an element gives the sort that its note names. Unless the quantity names an element, that atom can be of another element from one member to the next, as the one that binds comes first. Outside metals each face has its own zero, its vacuum level, so a change of binding energy between faces includes that of their potentials, and spectra wouldn't show it as it stands. Members can differ in their site and coverage, and their own records have the known errors."], "members": [{"member": "bare GaAs(110)", "note": "2p3/2 of surface Ga bonded to 3 As, and to Cl of the species; its sort is unchecked against measurements", "r²SCAN": 0.18, "HSE06": 0.19, "PBEsol": 0.17}, {"member": "bare InP(110)", "note": "3d5/2 of surface In bonded to 3 P, and to Cl of the species; its sort is unchecked against measurements", "r²SCAN": 0.08, "HSE06": 0.09, "PBEsol": 0.08}, {"member": "bare In₀.₅Ga₀.₅As(110)", "note": "3d5/2 of surface As bonded to 2 Ga and In, and to Si of the species; its sort is unchecked against measurements", "r²SCAN": 0.65, "HSE06": 0.68, "PBEsol": 0.58}, {"member": "bare zinc-blende ZnS(110)", "note": "2p3/2 of surface Zn bonded to 2 S, and to 2 Cl of the species; its sort is unchecked against measurements", "r²SCAN": 0.49, "HSE06": 0.5, "PBEsol": 0.44}], "agreement": {"margin": 0.1, "all methods": {"on_each_member's_sign": {"agree": 3, "disagree": 0, "too_close_to_tell": 1}, "on_each_pair's_order": {"agree": 5, "disagree": 0, "too_close_to_tell": 1}}, "HSE06 against r²SCAN": {"on_each_member's_sign": {"agree": 3, "disagree": 0, "too_close_to_tell": 1}, "on_each_pair's_order": {"agree": 5, "disagree": 0, "too_close_to_tell": 1}, "mean_difference": 0.015, "mean_absolute_difference_as_percent_of_the_mean_size": 4.3, "mean_absolute_difference_in_changes_between_members_as_percent_of_their_mean_size": 3.0}, "PBEsol against r²SCAN": {"on_each_member's_sign": {"agree": 3, "disagree": 0, "too_close_to_tell": 1}, "on_each_pair's_order": {"agree": 5, "disagree": 0, "too_close_to_tell": 1}, "mean_difference": -0.0325, "mean_absolute_difference_as_percent_of_the_mean_size": 9.3, "mean_absolute_difference_in_changes_between_members_as_percent_of_their_mean_size": 12.4}}}]}